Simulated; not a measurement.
{"formula": "NbCo2B2", "space_group": "Cmc2_1", "property": "magnetic moments under pressure", "method": {"name": "r²SCAN, from cells of slightly less and more volume with the shape and atoms relaxed, at 0 K", "program": "dft", "known_error": "In our tests of r²SCAN on three strongly magnetic metals, the net moment's fall with pressure was within 12% of the measured one in two of them, but three times too small in YFe₂, and in 29 crystals whose d ln m/d ln V was 1 or more, another meta-GGA found no magnetic order in half, and typically differed by a factor of two in the rest."}, "notes": ["The remaining notes are on the crystal's structure and ground state.", "r²SCAN puts the magnetic metals Cr, Fe and Co too low in energy beside many of their compounds, so one that has been made can seem unstable, most of all where that element is among its competing phases."], "caution": "The crystal's structure or ground state is in some doubt; see the notes after the results.", "structure": {"cell": {"a": 3.202, "b": 9.534, "c": 6.31}, "sites": [["Nb", "4a", 0, 0.0845, 0], ["Co", "4a", 0, 0.1917, 0.3866], ["Co", "4a", 0, 0.3836, 0.1469], ["B", "4a", 0, 0.255, 0.6962], ["B", "4a", 0, 0.4313, 0.8131]], "relaxed_in": "r²SCAN", "starting_structure": "a calculated one from the Alexandria database"}, "values": {"log_moment_slope_with_log_volume": 10.9, "hydrostatic_bulk_modulus_GPa": 274}, "ground_state": {"method": "r²SCAN", "program": "dft", "energy_above_hull_meV_per_atom": 53, "magnetic_order": "antiferromagnetic"}, "notes_on_the_results": {"notes": ["With 2% less and more volume (steps of 0.02 in ln V), and the shape and atoms relaxed, in the same magnetic order, the pressure changes by +5.75 and −5.20 GPa, which is a bulk modulus of 274 GPa. Each 1% of volume changes a by 0.31%, b by 0.38% and c by 0.31%.", "The integral of the spin density's size, which is 0.21 μB per atom, changes by −21.73% when squeezed and by +21.87% when stretched, so d ln m/d ln V is 10.90.", "The remaining notes are on the crystal's structure and ground state.", "Another structure of this formula, one from OQMD in space group I4/mmm, lies 37 meV per atom below the crystal.", "DFT often gives a metal weak moments that the real one lacks, so this one's may not be real."]}, "run_times": {"this_property": ["r²SCAN relaxation in a fixed cell, 10 runs (20 atoms, 480 k-points, spin-polarised): from 1.9 min to 7.8 min (both of those: 4 steps) on 16 vCPUs, summing to 41 min."]}}